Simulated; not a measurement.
{"formula": "Ca4Pd5P5", "space_group": "Cmcm", "property": "phonon-limited electrical resistivity", "method": {"name": "Harmonic phonons and their coupling to the electrons by linear response in PBEsol, without spin–orbit coupling, and then the Boltzmann equation, whose result our own script scales to the converged plasma energy", "program": "dft", "known_error": "In our tests on 16 compounds, which were without spin–orbit coupling, it gave 0.45 to 1.6 times the measured resistivities, and typically 0.75 times."}, "notes": ["The mesh of phonons stands for a supercell 12 Å wide. The electrons' smearing of 0.4 eV, with which the phonons were calculated, can hide a weak charge-density wave. For the sums over the Fermi surface, the phonons and their coupling were interpolated onto a much denser mesh.", "The resistivity that is given without an axis is the inverse of the conductivity's mean over directions, the mean free path is a mean too, and the plasma energy a root mean square.", "The mean free path isn't scaled to the converged plasma energy, and its convergence with the mesh for the Fermi surface wasn't checked. With an eighth of the points on the mesh for the Fermi surface, the resistivity comes out within 1%, and the wire's differs by under 1%. The full mesh's density of states is within 3% of the converged one. The phonons' own mesh wasn't refined. At q = (0, 1, 0), q = (0, 1, 0.5), q = (0.5, 0.5, 0) and q = (0.5, 0.5, 0.5) in the reciprocal axes of the cell that is given, where a distortion would double the primitive cell, the phonons are merely interpolated, so an instability there could be missed.", "In our tests on 19 superconductors, which were without spin–orbit coupling, λ in PBEsol missed the value inferred from experiment by a factor of 1.4 on average.", "It's in PBEsol since the DFT code's linear response in r²SCAN, as we've set it up, could have outlasted the time that we give a run."], "values": {"resistivity_300K_microohm_cm": 48, "resistivity_by_axis_300K_microohm_cm": {"a": 30, "b": 60, "c": 77}, "resistivity_rise_300K_percent_per_K": 0.37, "resistivity_77K_microohm_cm": 7.1, "resistivity_of_8nm_wire_along_best_of_three_axes_300K_microohm_cm": 42, "current_weighted_mean_free_path_300K_nm": 5.8, "drude_lifetime_300K_fs": 11, "electronic_thermal_conductivity_by_wiedemann_franz_300K_W_per_m_K": 15, "plasma_energy_eV": 3.1, "plasma_energy_by_axis_eV": {"a": 3.9, "b": 2.8, "c": 2.4}, "root_mean_square_fermi_speed_1e6_m_per_s": 0.44, "states_of_both_spins_at_fermi_level_per_eV_per_atom": 0.33, "electron_phonon_coupling_lambda": 0.39, "transport_electron_phonon_coupling": 0.39, "phonon_energy_below_which_half_of_the_transport_coupling_lies_meV": 17, "phonon_energy_below_which_half_of_the_resistivity_at_77K_lies_meV": 14}, "structure": {"cell": {"a": 4.086, "b": 31.148, "c": 8.186}, "sites": [["Ca", "8f", 0, 0.1939, 0.0054], ["Ca", "8f", 0, 0.4204, 0.5015], ["Pd", "4a", 0, 0, 0], ["Pd", "4c", 0, 0.1194, 0.25], ["Pd", "4c", 0, 0.4999, 0.25], ["Pd", "4c", 0, 0.7346, 0.25], ["Pd", "4c", 0, 0.8789, 0.25], ["P", "4c", 0, 0.0447, 0.25], ["P", "4c", 0, 0.2709, 0.25], ["P", "4c", 0, 0.3422, 0.25], ["P", "4c", 0, 0.6577, 0.25], ["P", "4c", 0, 0.9542, 0.25]], "relaxed_in": "r²SCAN", "starting_structure": "a calculated one from the Materials Project"}, "ground_state": {"method": "r²SCAN", "program": "dft", "energy_above_hull_meV_per_atom": 1, "magnetic_order": "none"}, "notes_on_the_results": {"notes": ["The values aren't for the structure given, but for the one to which it relaxes again in PBEsol, where its volume is 2.5% smaller.", "In μΩ cm, the resistivity is 1207 times the transport coupling, λ_tr, over the square of the plasma energy in eV, times 0.94 for how fully 300 K excites the phonons, and times 1.03 for the rest: the current favours the states that scatter least, and the bands change within kT of the Fermi level. The rise with temperature and the value at 77 K are by Ziman's formula, which at 77 K lay 10 to 80% above the full Boltzmann equation in our tests.", "The wire is a square one along a, the best of three directions at right angles, whose walls scatter every electron diffusely. Wires in other directions may differ: in our two tests on cubic metals, they gave up to 7% more in NiAl, and about twice as much in ReO₃."]}, "run_times": {"this_property": ["PBEsol single point (28 atoms, 36 k-points): 23 s on 4 vCPUs (AMD EPYC).", "PBEsol single point (28 atoms, 288 k-points): 26 s on 16 vCPUs (AMD EPYC).", "PBEsol relaxation (28 atoms, 80 k-points, 5 steps): 22 s on 16 vCPUs (AMD EPYC).", "PBEsol DFPT electron–phonon coupling with its ground state, Boltzmann resistivity and Eliashberg equations (28 atoms, 162 k-points, 6-point q-mesh, 3,072-point fine k- and q-mesh): 2.8 h on 60 vCPUs (Intel Xeon).", "Together these used 166 vCPU-hours."]}}